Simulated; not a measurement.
{"material": "amorphous SiO₂/largely crystalline HfO₂ with an oxide layer of 50% Be and 50% P", "family": "dipole layers between amorphous silica and largely crystalline hafnia", "design": {"dopant": "Be", "codopant": "P", "share": 50}, "added_cations_1e14_per_cm2": {"Be": 3.63, "P": 3.63}, "method": "Learned potentials made this structure. NEP89 quenched the two films, and PET-MAD relaxed them, and then, with every mass set to 25 u, melted the middle of the stack at 5000 K, held it at 3200 K for 4.5 ps, cooled it to 1400 K in 9 ps and then to 100 K, and relaxed it. r²SCAN at 500 eV (PAW, Γ point, dipole correction) then relaxed it for up to 12 steps, towards 0.12 eV/Å. Atoms tagged 0 stayed where the potentials put them, and those tagged 2 moved as one body. The undoped stacks' and crystalline oxides' values were calculated beforehand in the DFT code, with the same PAW files. A threshold shift is the vacuum step of a blank, which is the same stack with a layer of HfO₂, less this stack's. In trials with P alone, no chain of bonds joined the silica to the hafnia in 3 of 16 cells. The shift of such a cell is that of two separate faces with the oxide between them, and not of a bonded gate stack.", "check_against_measurements": "This method missed its check: for six elements, differences between mean shifts were 0.32 V off, where 0.25 was allowed and predicting no change gives 0.44. That supports a large change's direction, and not its size. The other quantities are unchecked. No measured shift was compared for Be. No measured shift was compared for P.", "limits": "There is no silicon channel, gate metal or fixed charge, and the layer was put at the interface by hand. The potentials have no explicit long-range electrostatics. PET-MAD's energies favour large dipoles more than r²SCAN's do, so it probably exaggerates differences between layers. The slab's free faces can set its gap. The melt's height is fixed by an assumed volume for each oxide, which the added thickness mostly repeats.", "note": "This is one small glass. Its step scatters from glass to glass by 0.6 to 1.2 V, depending on the layer, so only the mean of many is a prediction. A state's shares are as the DFT code divides it among the atoms, and another division would give other shares.", "zero_of_the_shifts": "The blank only adds HfO₂ to HfO₂, which should shift nothing, yet its vacuum step lies 0.26 ± 0.05 V from that of the stack with no layer, for an unknown cause. So the zero of these shifts is unsure by about that much, and those from the blank were mostly more negative than the measured ones. This layer's mean shift is negative from the blank and positive from the stack with no layer, so the calculation doesn't show which way it moves a threshold.", "threshold_shift_of_all_cells_V": {"mean": -0.254, "standard_error": 0.106, "cells": 126, "mean_from_the_stack_with_no_layer": 0.026}, "r2SCAN": {"vacuum_step_hafnia_less_silica_eV": -2.778, "slab_gap_eV": 3.373, "highest_filled_state_shares": {"Si": 0.03, "O": 0.95, "Hf": 0.0, "Be": 0.02, "P": 0.0}, "lowest_empty_state_shares": {"Si": 0.0, "O": 0.4, "Hf": 0.6, "Be": 0.0, "P": 0.0}, "threshold_shift_V": 1.173, "largest_force_left_eV_per_angstrom": 0.133, "dopants": {"Be": {"effective_coordination_number": 2.9, "oxygen_bond_angstrom": 1.548, "share_of_its_oxygens_on_Si": 0.45, "share_of_its_oxygens_on_Hf": 0.36}, "P": {"effective_coordination_number": 3.83, "oxygen_bond_angstrom": 1.536, "share_of_its_oxygens_on_Si": 0.0, "share_of_its_oxygens_on_Hf": 0.6}}, "Si_O_Si_bridges": 45, "oxygens_on_one_Si": 6, "O_O_bonds": 0}, "structure_from_the_learned_potentials": {"cell_angstrom": [10.5, 10.5, 29.0], "elements": "Si Si O O Si O O Si O Si Si Si O O O O Si Si O O O O Si O O O O O Si O Si O O O O O Si O Si O Si O O O O O O O O O Si O Si Si Si Si O Si O O O O O Si Si O O O O O O Si O Hf O Hf O O O O O O O O O Hf O Hf Hf O O O O O O Hf Hf O Hf Hf O O O O O O Hf Hf O Hf Hf Hf O O Hf O Hf O O Hf O Hf O O Hf Hf O Hf O O O O O O Hf O O O O Hf O Hf O O Be O O O O O O Be P O O P O O P P O Be O Be O O", "tags": "0110000100011010001011010101101001010110101110000001011100011110110101012221211111212112122112121111211222211121222122222222121122211122112211111111111111111111111111", "positions_angstrom": [[4.136, 7.156, 6.311], [7.006, 0.339, 11.026], [7.258, 1.43, 9.846], [8.192, 3.64, 8.629], [0.783, 10.255, 5.963], [3.46, 0.611, 8.995], [5.888, 6.121, 8.53], [4.282, 5.989, 11.551], [10.328, 5.417, 7.908], [1.398, 2.364, 6.456], [1.23, 7.497, 5.882], [6.338, 5.177, 13.593], [7.886, 9.5, 10.769], [1.045, 3.868, 6.032], [2.548, 3.275, 10.266], [9.166, 0.664, 8.828], [3.33, 0.616, 7.388], [4.938, 7.411, 8.926], [5.151, 6.059, 12.912], [4.761, 0.127, 6.848], [9.028, 3.048, 13.263], [7.743, 5.519, 12.855], [5.347, 4.935, 7.507], [3.174, 1.068, 11.6], [4.253, 4.158, 8.417], [7.27, 1.196, 12.404], [7.31, 9.97, 7.064], [1.079, 6.29, 10.008], [9.276, 8.637, 10.833], [4.71, 5.647, 6.192], [8.1, 2.809, 9.985], [0.608, 2.029, 7.837], [0.932, 1.259, 5.327], [1.11, 1.069, 10.203], [3.703, 7.352, 7.87], [4.835, 4.678, 10.832], [5.804, 9.42, 7.132], [4.956, 2.29, 10.128], [9.159, 6.22, 12.927], [8.168, 1.87, 6.682], [10.447, 1.576, 9.258], [9.794, 10.191, 6.559], [8.403, 8.979, 15.276], [5.436, 10.382, 10.9], [2.74, 5.637, 11.901], [0.265, 6.257, 5.439], [1.03, 7.616, 7.511], [5.348, 8.243, 6.064], [2.071, 10.156, 6.981], [5.714, 8.797, 8.636], [7.937, 3.423, 7.056], [9.708, 2.64, 10.251], [8.584, 0.428, 7.306], [1.927, 2.06, 11.22], [4.09, 3.611, 9.913], [1.272, 6.236, 11.635], [6.418, 3.913, 6.879], [10.377, 4.962, 6.346], [2.784, 7.264, 5.454], [4.461, 7.237, 10.484], [1.249, 7.575, 12.457], [10.472, 5.288, 12.355], [6.327, 3.54, 13.507], [0.256, 6.779, 8.676], [4.257, 0.866, 10.407], [10.388, 9.55, 11.523], [2.973, 2.084, 6.758], [9.656, 7.84, 9.394], [0.846, 8.879, 5.112], [9.005, 7.462, 11.944], [8.918, 4.305, 6.101], [7.55, 2.805, 12.687], [3.537, 0.325, 23.824], [10.157, 7.322, 22.361], [6.023, 2.073, 22.061], [8.544, 5.536, 19.707], [6.021, 5.572, 22.068], [4.612, 7.322, 20.28], [7.49, 3.568, 11.228], [7.281, 3.946, 20.01], [0.282, 9.068, 18.83], [6.909, 7.753, 16.845], [0.772, 9.071, 22.068], [0.401, 9.128, 14.317], [0.77, 5.574, 22.074], [0.539, 7.177, 18.269], [9.742, 3.842, 20.133], [2.244, 2.074, 23.453], [5.85, 0.374, 18.51], [8.786, 3.822, 23.829], [8.747, 2.078, 21.865], [4.517, 5.574, 18.341], [9.829, 0.483, 20.151], [3.5, 2.08, 21.869], [4.251, 2.075, 18.1], [10.157, 3.823, 22.358], [3.077, 2.188, 19.856], [1.6, 2.468, 18.243], [8.082, 5.689, 16.2], [8.496, 2.223, 19.747], [6.022, 9.072, 22.065], [9.461, 6.029, 17.884], [8.325, 3.831, 16.367], [3.498, 9.071, 21.872], [3.535, 3.822, 23.827], [8.744, 5.572, 21.872], [2.243, 5.572, 23.457], [3.355, 9.085, 19.794], [4.756, 9.016, 18.355], [8.807, 9.049, 19.751], [2.243, 9.071, 23.456], [0.487, 0.525, 18.314], [8.786, 0.325, 23.819], [8.784, 7.323, 23.831], [7.492, 9.071, 23.453], [9.948, 7.152, 20.17], [10.16, 0.323, 22.352], [6.345, 3.821, 23.878], [3.494, 5.572, 21.871], [7.494, 2.074, 23.449], [3.534, 7.322, 23.826], [4.91, 0.323, 22.354], [6.347, 0.325, 23.878], [1.094, 3.821, 23.884], [3.142, 5.475, 19.811], [7.492, 5.571, 23.456], [5.341, 3.472, 16.487], [5.863, 3.873, 18.5], [1.097, 0.324, 23.879], [1.094, 7.325, 23.888], [6.344, 7.323, 23.881], [0.875, 10.407, 16.452], [4.584, 0.38, 20.206], [9.504, 1.904, 17.954], [4.906, 3.822, 22.353], [8.746, 9.069, 21.87], [2.14, 3.849, 20.295], [2.261, 7.33, 19.366], [0.772, 2.074, 22.065], [4.907, 7.32, 22.355], [4.626, 3.73, 20.153], [5.778, 7.188, 18.547], [6.853, 2.099, 18.46], [2.176, 0.299, 19.477], [9.71, 8.125, 14.979], [6.476, 5.686, 15.111], [7.302, 10.438, 19.738], [0.361, 7.939, 16.335], [3.94, 1.385, 15.671], [8.652, 9.258, 17.718], [9.34, 6.612, 14.544], [9.475, 3.009, 16.824], [1.258, 9.117, 15.654], [2.894, 3.602, 16.496], [7.013, 5.51, 18.066], [7.639, 9.106, 16.568], [2.68, 8.791, 15.646], [6.642, 10.25, 16.697], [1.568, 3.729, 17.324], [4.144, 2.546, 16.515], [1.669, 5.097, 18.054], [10.342, 3.446, 12.632], [0.371, 3.647, 16.434], [0.634, 8.91, 12.667], [1.121, 2.708, 12.409], [7.407, 7.448, 19.72]]}, "structure_after_r2SCAN": {"cell_angstrom": [10.5, 10.5, 29.0], "elements": "Si Si O O Si O O Si O Si Si Si O O O O Si Si O O O O Si O O O O O Si O Si O O O O O Si O Si O Si O O O O O O O O O Si O Si Si Si Si O Si O O O O O Si Si O O O O O O Si O Hf O Hf O O O O O O O O O Hf O Hf Hf O O O O O O Hf Hf O Hf Hf O O O O O O Hf Hf O Hf Hf Hf O O Hf O Hf O O Hf O Hf O O Hf Hf O Hf O O O O O O Hf O O O O Hf O Hf O O Be O O O O O O Be P O O P O O P P O Be O Be O O", "tags": "0110000100011010001011010101101001010110101110000001011100011110110101012221211111212112122112121111211222211121222122222222121122211122112211111111111111111111111111", "positions_angstrom": [[4.136, 7.156, 6.311], [6.986, 0.374, 11.033], [7.276, 1.502, 9.903], [8.192, 3.64, 8.629], [0.783, 10.255, 5.963], [3.46, 0.611, 8.995], [5.888, 6.121, 8.53], [4.353, 6.035, 11.543], [10.328, 5.417, 7.908], [1.398, 2.364, 6.456], [1.23, 7.497, 5.882], [6.402, 5.272, 13.677], [7.816, 9.513, 10.729], [1.045, 3.868, 6.032], [2.541, 3.299, 10.306], [9.166, 0.664, 8.828], [3.33, 0.616, 7.388], [4.938, 7.411, 8.926], [5.385, 6.158, 12.79], [4.761, 0.127, 6.848], [9.048, 2.994, 13.343], [8.04, 5.595, 13.453], [5.347, 4.935, 7.507], [3.168, 1.058, 11.599], [4.253, 4.158, 8.417], [7.237, 1.242, 12.421], [7.31, 9.97, 7.064], [1.126, 6.308, 9.991], [9.173, 8.603, 10.7], [4.71, 5.647, 6.192], [8.143, 2.863, 10.009], [0.608, 2.029, 7.837], [0.932, 1.259, 5.327], [1.111, 1.07, 10.208], [3.703, 7.352, 7.87], [4.811, 4.683, 10.85], [5.804, 9.42, 7.132], [4.942, 2.302, 10.137], [9.348, 6.393, 12.873], [8.168, 1.87, 6.682], [10.45, 1.573, 9.25], [9.794, 10.191, 6.559], [8.703, 9.491, 14.779], [5.43, 10.408, 10.9], [2.814, 5.78, 11.992], [0.265, 6.257, 5.439], [1.03, 7.616, 7.511], [5.348, 8.243, 6.064], [2.071, 10.156, 6.981], [5.714, 8.797, 8.636], [7.937, 3.423, 7.056], [9.745, 2.662, 10.251], [8.584, 0.428, 7.306], [1.931, 2.055, 11.223], [4.079, 3.622, 9.911], [1.325, 6.265, 11.607], [6.418, 3.913, 6.879], [10.377, 4.962, 6.346], [2.784, 7.264, 5.454], [4.475, 7.271, 10.481], [1.121, 7.626, 12.375], [10.542, 5.337, 12.334], [6.39, 3.658, 13.492], [0.256, 6.779, 8.676], [4.247, 0.872, 10.4], [10.304, 9.528, 11.323], [2.973, 2.084, 6.758], [9.597, 7.799, 9.302], [0.846, 8.879, 5.112], [8.828, 7.353, 11.727], [8.918, 4.305, 6.101], [7.579, 2.831, 12.711], [3.728, 0.739, 23.3], [10.348, 7.737, 21.836], [6.214, 2.488, 21.536], [8.757, 5.949, 19.194], [6.212, 5.987, 21.543], [4.832, 7.746, 19.759], [7.608, 3.666, 11.283], [7.475, 4.373, 19.455], [0.487, 9.476, 18.376], [7.202, 8.203, 16.313], [0.963, 9.486, 21.544], [0.716, 9.6, 13.915], [0.96, 5.988, 21.55], [0.75, 7.589, 17.799], [9.93, 4.252, 19.625], [2.435, 2.488, 22.928], [6.013, 0.782, 17.975], [8.977, 4.236, 23.305], [8.937, 2.493, 21.341], [4.744, 6.035, 17.784], [10.011, 0.902, 19.672], [3.69, 2.494, 21.344], [4.247, 2.133, 17.472], [10.348, 4.237, 21.833], [3.28, 2.585, 19.323], [1.715, 2.885, 17.806], [8.244, 6.121, 15.732], [8.622, 2.619, 19.23], [6.213, 9.486, 21.541], [9.66, 6.488, 17.367], [8.362, 4.258, 16.229], [3.689, 9.485, 21.348], [3.726, 4.237, 23.303], [8.935, 5.986, 21.348], [2.434, 5.986, 22.933], [3.531, 9.507, 19.281], [4.916, 9.444, 17.822], [8.988, 9.477, 19.244], [2.434, 9.486, 22.931], [0.66, 0.935, 17.856], [8.977, 0.74, 23.295], [8.975, 7.737, 23.306], [7.683, 9.486, 22.929], [10.148, 7.558, 19.678], [10.351, 0.738, 21.828], [6.535, 4.236, 23.354], [3.685, 5.986, 21.346], [7.685, 2.488, 22.925], [3.725, 7.736, 23.301], [5.101, 0.738, 21.83], [6.538, 0.739, 23.354], [1.285, 4.236, 23.36], [3.38, 5.863, 19.262], [7.683, 5.986, 22.931], [5.418, 3.641, 16.028], [6.14, 4.376, 17.823], [1.288, 0.738, 23.354], [1.285, 7.739, 23.364], [6.535, 7.738, 23.357], [1.231, 10.865, 16.032], [4.782, 0.777, 19.705], [9.645, 2.272, 17.473], [5.097, 4.237, 21.829], [8.937, 9.483, 21.346], [2.376, 4.264, 19.8], [2.47, 7.727, 18.892], [0.963, 2.489, 21.541], [5.098, 7.735, 21.83], [4.834, 4.1, 19.48], [5.979, 7.658, 18.02], [6.943, 2.516, 17.998], [2.334, 0.7, 19.057], [10.032, 8.615, 14.644], [6.346, 5.884, 15.168], [7.5, 10.887, 19.212], [0.696, 8.431, 15.923], [3.934, 1.782, 14.942], [8.893, 9.754, 17.214], [9.658, 7.091, 14.342], [9.58, 3.415, 16.404], [1.606, 9.585, 15.221], [3.012, 3.928, 16.038], [7.244, 6.051, 17.663], [7.9, 9.58, 16.048], [3.018, 9.236, 15.188], [6.853, 10.679, 16.175], [1.693, 4.119, 16.85], [4.184, 2.768, 15.972], [1.853, 5.499, 17.545], [10.344, 3.34, 12.672], [0.474, 4.046, 15.975], [0.741, 9.069, 12.382], [1.133, 2.663, 12.443], [7.597, 7.939, 19.221]]}, "run_times": ["melt and quench of 2 cells with the learned potential PET-MAD, 64 runs (166 atoms): 2,256 to 5,092 s each on 4 vCPUs (AMD EPYC, Intel Xeon).", "r²SCAN relaxation, 126 runs (166 atoms): 120 to 810 s each on 16 vCPUs (AMD EPYC, Intel Xeon).", "HSE06 single point, 4 runs (166 atoms): 592 to 668 s each on 16 vCPUs (AMD EPYC, Intel Xeon)."]}